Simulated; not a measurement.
{"formula": "LiRaFeF6", "space_group": "P312", "property": "relaxed structure and formation energy", "method": {"name": "r²SCAN+U (U = 2.5 eV on Fe)", "program": "dft", "known_error": "On oxides and halides with a U in our tests, it missed measured formation enthalpies by 0.03 eV per atom and volumes by 1% on average."}, "notes": ["DFT took every step of the relaxation. No distortion of lower symmetry was looked for, except any that an order of spins or orbitals brings, so the crystal may be unstable against one.", "The values with spin–orbit coupling rest on a further run, with no atom moved and the spins started along c. All the others leave it out.", "The hull is built from a list of measured and predicted phases of these elements, in the same method. Most of those were relaxed by a learned potential and then loosely by DFT, which in a few left the potential's cell as it was.", "The energies of the metals with a U, and of O₂, F₂ and Cl₂, each have a shift that is fitted to measured formation enthalpies.", "In our tests on fluorides of Cr and Co, the method favoured the metal's higher valence by about 0.2 eV per metal atom, which bears on the energy above the hull.", "The formation energy is relative to bcc Li, bcc Ra, Fe's fitted energy and F₂'s fitted energy.", "Our list of phases has no other structure of this formula, so none was compared.", "Nearly all the compounds of Ra from which the hull is built are copies of like elements' compounds, so a missing competing phase is likelier than usual.", "Radium has no stable isotope, so this crystal is radioactive.", "Its gap is called direct or indirect in the zone of the magnetic cell, which is twice as large as the crystal's primitive cell and folds its bands.", "In our tests on five chlorides and bromides, the gap in r²SCAN with a U was up to 1.5 eV too narrow. We have tested no fluoride, whose gap may be several eV too narrow.", "r²SCAN+U can choose the wrong magnetic order, or give one to a crystal that really has none."], "caution": "Some of these results are doubtful; see the notes after them.", "structure": {"cell": {"a": 5.296, "c": 5.701}, "sites": [["Li", "1a", 0, 0, 0], ["Ra", "1d", "1/3", "2/3", 0.5], ["Fe", "1e", "2/3", "1/3", 0], ["F", "6l", 0.3456, 0.0627, 0.1975]], "relaxed_in": "r²SCAN+U (U = 2.5 eV on Fe)", "before_relaxation": {"source": "a guess, made by putting other elements into another crystal's structure, with its cell estimated from like compounds, by learned potentials and a fit to DFT's volumes", "space_group": "P312", "cell": {"a": 5.279, "c": 5.546}, "sites": [["Li", "1a", 0, 0, 0], ["Ra", "1d", "1/3", "2/3", 0.5], ["Fe", "1e", "2/3", "1/3", 0], ["F", "6l", 0.3437, 0.056, 0.2022]]}}, "values": {"formation_energy_eV_per_atom": -3.274, "energy_above_hull_meV_per_atom": 26, "band_gap_eV": 4.02, "gap_is_direct": true, "least_direct_gap_eV": 4.02, "density_g_per_cm3": 4.83, "volume_Å3_per_atom": 15.39, "magnetic_order": "antiferromagnetic", "kind_of_order_is_decided_in_this_method": false, "net_moment_μB_per_formula_unit": 0.0, "formation_energy_with_spin_orbit_eV_per_atom": -3.273, "band_gap_with_spin_orbit_eV": 3.95, "dimensions_of_bonding": 3, "is_polar": false, "nearest_neighbours_Å": {"Fe–F": 1.94, "Li–F": 2.03, "Ra–F": 2.69}, "neighbours": {"Li": "6 F at 2.03 Å [LiF₆ octahedron, angles 77 to 101°]", "Ra": "6 F at 2.69 Å [RaF₆ octahedron, angles 83 to 98°]", "Fe": "6 F at 1.94 Å [FeF₆ octahedron, angles 81 to 101°]", "F": "1 Fe at 1.94 Å, 1 Li at 2.03 Å and 1 Ra at 2.69 Å"}, "shortest_distances_of_other_pairs_Å": {"Li–Fe": 3.06}, "lowest_mixture_of_other_formulas": [{"formula": "RaFeF5", "space_group": "P2_12_12_1", "share_of_atoms": 0.778, "formation_energy_eV_per_atom": -3.333, "structure_is_by_analogy": true}, {"formula": "LiF", "space_group": "Fm-3m", "share_of_atoms": 0.222, "formation_energy_eV_per_atom": -3.182, "structure_is_from": "the Materials Project"}], "energy_above_that_mixture_meV_per_atom": 26}, "notes_on_the_results": {"notes": ["The lowest orders that were compared lie within 1 meV per magnetic atom of each other, so in this method the crystal would order only below about 10 K, if at all, unless other pairs of spins couple more strongly.", "Through its 6 F, Li shares edges with 3 Fe, and corners with 6 Ra. Through its 6 F, Ra shares corners with 6 Li and 6 Fe. Through its 6 F, Fe shares edges with 3 Li, and corners with 6 Ra.", "The relaxed crystal is itself among the listed phases, one built by analogy with a form of LiBaFeF₆.", "The magnetic order is undecided, since the lowest states are too close to rank with confidence.", "Occupations of the d shells' natural orbitals, out of 1 for each spin, with U = 2.5 eV on Fe: Fe, majority 0.99 × 5 and minority 0.20 × 2, 0.08 × 2, 0.07."]}, "run_times": {"relaxation_and_ground_state": ["r²SCAN+U single point, 9 runs: from 14 s (9 atoms, 4×4×4 k-mesh, light settings) to 2.0 min (9 atoms, 81 k-points, spin-polarised) on 4 vCPUs (Intel Xeon), summing to 9.5 min.", "r²SCAN+U single point (18 atoms, 162 k-points, spin-polarised): 76 s on 16 vCPUs (Intel Xeon).", "r²SCAN+U relaxation (9 atoms, 81 k-points, spin-polarised, 8 steps): 4.6 min on 4 vCPUs (Intel Xeon).", "r²SCAN+U single point with band energies, 4 runs (18 atoms, spin-polarised): from 31 s (24 k-points, bands at 14 k-points) to 2.7 min (162 k-points, bands at 34 k-points) on 16 vCPUs (Intel Xeon), summing to 6.8 min.", "r²SCAN+U+SOC single point with band energies (18 atoms, 24 k-points, bands at 14 k-points): 3.6 min on 16 vCPUs (Intel Xeon).", "Together these used 4.1 vCPU-hours."]}}